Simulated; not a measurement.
{"formula": "Hg2GeTe4", "space_group": "I-4", "property": "relaxed structure and formation energy", "method": {"name": "r²SCAN+rVV10", "program": "dft"}, "notes": ["A learned potential took the relaxation's first steps, and DFT finished it. No distortion of lower symmetry was looked for, except any that an order of spins or orbitals brings, so the crystal may be unstable against one.", "The values with spin–orbit coupling rest on a further run, with no atom moved. All the others leave it out.", "The hull is built from a list of measured and predicted phases of these elements, in the same method. Most of those were relaxed by a learned potential and then loosely by DFT, which in a few left the potential's cell as it was.", "A label such as Hg1 counts that element's sites, in the structure's order.", "Our list of phases has no other structure of this formula, so none was compared.", "Its two gaps alone don't show whether spin–orbit coupling has inverted the bands.", "With spin–orbit coupling a gap in r²SCAN+rVV10 is usually too narrow, unless the bands are inverted, so it needn't be nearer the real one than the gap without."], "caution": "Some of these results are doubtful; see the notes after them.", "values": {"formation_energy_eV_per_atom": -0.128, "energy_above_hull_meV_per_atom": 0, "cohesive_energy_eV_per_atom": 2.35, "band_gap_eV": 0.43, "gap_is_direct": true, "least_direct_gap_eV": 0.43, "density_g_per_cm3": 7.17, "volume_Å3_per_atom": 32.56, "magnetic_order": "none", "formation_energy_with_spin_orbit_eV_per_atom": -0.137, "band_gap_with_spin_orbit_eV": 0.19, "least_direct_gap_with_spin_orbit_eV": 0.19, "dimensions_of_bonding": 3, "is_polar": false, "nearest_neighbours_Å": {"Ge–Te": 2.61, "Hg–Te": 2.83}, "neighbours": {"Hg1": "4 Te at 2.86 Å [HgTe₄ tetrahedron]", "Hg2": "4 Te at 2.83 Å [HgTe₄ tetrahedron, angles 104 to 121°]", "Ge": "4 Te at 2.61 Å [GeTe₄ tetrahedron, angles 102 to 113°]", "Te": "1 Ge at 2.61 Å and 2 Hg at 2.83 and 2.86 Å"}, "lowest_mixture_of_other_formulas": [{"formula": "HgTe", "space_group": "F-43m", "share_of_atoms": 0.571, "formation_energy_eV_per_atom": -0.161, "structure_is_from": "the Materials Project"}, {"formula": "GeTe", "space_group": "R-3m", "share_of_atoms": 0.286, "formation_energy_eV_per_atom": -0.069, "structure_is_from": "Alexandria"}, {"formula": "Te", "share_of_atoms": 0.143}], "energy_above_that_mixture_meV_per_atom": -17}, "measured": ["Measured: band gap 0.4 eV (polycrystal, Goldsmid-Sharp estimate from the measured Seebeck maximum)."], "structure": {"cell": {"a": 6.129, "c": 12.134}, "sites": [["Hg", "2a", 0, 0, 0], ["Hg", "2c", 0, 0.5, 0.25], ["Ge", "2b", 0, 0, 0.5], ["Te", "8g", 0.1985, 0.2653, 0.6347]], "relaxed_in": "r²SCAN+rVV10", "before_relaxation": {"source": "a calculated one, made by putting other elements into a structure from the Materials Project or the Crystallography Open Database and relaxing it with the learned potential PET-OMat", "space_group": "I-4", "cell": {"a": 6.256, "c": 12.422}, "sites": [["Hg", "2a", 0, 0, 0], ["Hg", "2c", 0, 0.5, 0.25], ["Ge", "2b", 0, 0, 0.5], ["Te", "8g", 0.2001, 0.2622, 0.6335]]}}, "notes_on_the_results": {"notes": ["With a gap as narrow as this crystal's, r²SCAN+rVV10 can put the wrong valley lowest, as it does in Ge.", "Through its 4 Te, each Hg shares corners with 4 Hg (Hg–Te–Hg 99°) and 4 Ge. Through its 4 Te, Ge shares corners with 8 Hg.", "The formation energy is relative to solid Hg, diamond Ge and trigonal Te.", "The relaxed crystal is itself among the listed phases, one built by analogy with a form of Hg₂GeSe₄.", "No moments survive from a start with parallel spins.", "The band gap is direct, at Γ.", "In r²SCAN+rVV10, a gap as narrow as this crystal's is often half the real one, or less."], "on_the_method": {"known_error": "On compounds with a large volume per atom in our tests, it missed measured formation enthalpies by 0.06 eV per atom and volumes by 1.7% on average. Its competing phases and elements may have used any of our builds. Put on one zero, their energies agreed within 0.13 meV per atom in nine of ten, but about one magnetic run in fifty ended in another state."}}, "run_times": {"relaxation_and_ground_state": ["r²SCAN+rVV10 single point, 4 runs (7 atoms): from 8 s (36 k-points, spin-polarised) to 25 s (6×6×6 k-mesh) on 4 vCPUs, summing to 53 s.", "r²SCAN+rVV10 relaxation (7 atoms, 75 k-points, 6 steps): 10 s on 4 vCPUs (Intel Xeon 6975P-C).", "r²SCAN+rVV10 single point with band energies, 2 runs (7 atoms, 5×5×5 k-mesh): 10 s (bands at 3 k-points) and 2.0 min (bands at 87 k-points) on 4 vCPUs.", "r²SCAN+rVV10+SOC single point with band energies, 2 runs (7 atoms, 4×4×4 k-mesh): 21 s (with a search for the band edges over many further k-points) and 33 s (bands at 8 k-points) on 4 vCPUs.", "Together these used 16 vCPU-minutes."]}}